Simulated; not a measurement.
{"formula": "InO(OH)", "space_group": "Pmn2_1", "property": "spin–orbit splittings at the band edges", "method": {"name": "r²SCAN with spin–orbit coupling", "program": "dft", "known_error": "In our tests on 11 semiconductors with no atom heavier than tellurium, r²SCAN's split-off energies were typically 5% under the measured ones (in Carrier and Wei, arXiv:cond-mat/0403409), while its gaps are usually too narrow, and its spin splittings have had only one test against measurement (Sakano et al., arXiv:1205.3005)."}, "notes": ["The bands, and so the gap, were made self-consistent with spin–orbit coupling, with no atom moved.", "The remaining notes are on the crystal's structure and ground state.", "The gap in r²SCAN is typically 20 to 30% too narrow, by our tests."], "values": {"r²SCAN_gap_without_the_coupling_eV": 2.55, "r²SCAN_gap_with_the_coupling_eV": 2.55, "valence_top_at": "Γ", "conduction_bottom_at": "Γ", "valence_spin_splitting_meV": 0, "valence_spin_splitting_coefficient_α_eV_Å": "under 0.05", "conduction_spin_splitting_meV": 0, "conduction_spin_splitting_coefficient_α_eV_Å": "under 0.05"}, "measured": ["Measured: optical gap 3.7 eV (at an unstated temperature, by diffuse reflectance, on a powder)."], "structure": {"cell": {"a": 3.294, "b": 4.604, "c": 5.294}, "sites": [["In", "2a", 0, 0.2261, 0], ["O", "2a", 0, 0.0217, 0.3614], ["O", "2a", 0, 0.4842, 0.6377], ["H", "2a", 0, 0.3065, 0.5227]], "relaxed_in": "r²SCAN", "starting_structure": "a measured one from the Crystallography Open Database"}, "ground_state": {"method": "r²SCAN", "program": "dft", "energy_above_hull_meV_per_atom": 0, "magnetic_order": "none"}, "notes_on_the_results": {"notes": ["Without the coupling, neither edge is a threefold level that lies clear of the other bands, so no split-off energy is given.", "Spins at the valence edge: the band's two branches lie within 1 meV of each other. Near Γ they have no splitting that is linear in k, or one with a coefficient under 0.05 eV Å.", "Spins at the conduction edge: the band's two branches lie within 1 meV of each other. Near Γ they have no splitting that is linear in k, or one with a coefficient under 0.05 eV Å."]}, "run_times": {"this_property": ["r²SCAN+SOC single point with band energies (8 atoms, 120 k-points, with a search for the band edges over many further k-points): 8 s on 16 vCPUs (AMD EPYC)."]}}